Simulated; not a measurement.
{"formula": "LiTlMnCl6", "space_group": "P312", "property": "effective masses", "method": {"name": "r²SCAN+U+rVV10 without spin–orbit coupling or phonons, as the bare bands' conductivity masses, averaged over each edge's carriers at 300 K", "program": "The DFT code and BoltzTraP2 26.3.1"}, "notes": ["A carrier's mass is the harmonic mean over directions.", "The distance to the next band is the least at one k-point, among the states within 0.1 eV of the edge.", "Spin–orbit coupling splits a degenerate valence top, and can make the holes' density-of-states mass lighter.", "The moments are held in their order, which a real crystal may have lost at 300 K. Another order, even of nearly the same energy, can halve or double a heavy mass.", "These masses can depend strongly on the U, and with the same U two codes differed by a quarter in one of our tests. Real carriers in such a crystal may hop as small polarons, which are left out.", "The remaining notes are on the crystal's structure and ground state.", "In our tests on five chlorides and bromides, the gap in r²SCAN with a U was up to 1.5 eV too narrow.", "r²SCAN+U+rVV10 can choose the wrong magnetic order, or give one to a crystal that really has none."], "caution": "Some of these results are doubtful; see the notes after them.", "structure": {"cell": {"a": 6.332, "c": 5.768}, "sites": [["Li", "1a", 0, 0, 0], ["Tl", "1d", "1/3", "2/3", 0.5], ["Mn", "1e", "2/3", "1/3", 0], ["Cl", "6l", 0.3332, 0.0104, 0.7535]], "relaxed_in": "r²SCAN+U+rVV10 (U = 1.7 eV on Mn)", "starting_structure": "a calculated one from the Alexandria database"}, "values": {"electron_mass_mₑ": 0.44, "electron_masses_by_direction_mₑ": {"in the ab plane": 0.47, "along c": 0.38}, "electron_density_of_states_mass_mₑ": 0.43, "effective_density_of_conduction_states_at_300_K_per_cm3": 7e+18, "distance_to_the_next_conduction_band_of_its_spin_eV": 0.88, "hole_mass_mₑ": 5.4, "hole_masses_by_direction_mₑ": {"in the ab plane": 4.2, "along c": 13}, "hole_density_of_states_mass_mₑ": 8.3, "effective_density_of_valence_states_at_300_K_per_cm3": 5.9e+20, "distance_to_the_next_valence_band_of_its_spin_eV": 0.0}, "ground_state": {"method": "r²SCAN+U+rVV10", "program": "dft", "energy_above_hull_meV_per_atom": 25, "magnetic_order": "antiferromagnetic"}, "notes_on_the_results": {"notes": ["Two bands of one spin meet at the valence top, to within 5 meV.", "The magnetic cell is twice as large as the crystal's primitive cell. That folds the bands, so the next band can be the same one, brought from another wavevector."], "on_the_method": {"known_error": "We have no test on magnets or on bands as narrow as its holes', whose masses depend strongly on the functional and the U, and whose real carriers often hop as small polarons."}}, "run_times": {"this_property": ["r²SCAN+U+rVV10 single point with band energies, 5 runs (18 atoms, 96 k-points, spin-polarised): from 24 s (bands at 28 k-points) to 3.7 min (bands at 320 k-points) on 16 vCPUs, summing to 10 min.", "BoltzTraP2, band interpolation and Boltzmann transport (18 atoms, 6 bands, 246 irreducible k-points): 4 s on 4 vCPUs (Intel Xeon).", "Together these used 2.7 vCPU-hours."]}}